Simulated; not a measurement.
{"series": "RhCl(PF3)2* + AlH2* → Rh(PF3)2* + AlH2Cl*, on the clean faces of conductors", "what_changes": "the face", "about": "These values are gathered from the members' own records, and the series may have further members that aren't given here. A pair of members is compared in the methods that have both. The methods disagree on it if two put it in opposite orders, each by more than any stated margin, and it's otherwise too close to tell if one is within that margin. Signs are counted likewise. A percentage is null where the mean size is within the margin. Agreement between methods doesn't show that they're right.", "quantities": [{"quantity": "the reaction's energy, in eV", "methods_and_checks": ["Plane-wave PAW DFT. rev-vdW-DF2 made the structures and vibrations, from starts that learned potentials proposed, and r²SCAN+rVV10, optB88-vdW and RPBE are single points on those structures. optB88-vdW is close kin to rev-vdW-DF2, so their agreement shows little, and RPBE has no dispersion, so it binds large fragments too weakly. A star marks what is adsorbed. Each fragment is alone in its cell on a clean face, where a film that grows is crowded and rough. Energies are electronic, with no zero-point energy unless they say so. Against 9 binding energies of H, O and small molecules on Ru, Rh and Ir, derived from measurements, the mean absolute error was 0.33 eV (29% of the mean size) in rev-vdW-DF2, 0.49 (43%) in r²SCAN+rVV10, 0.33 (29%) in optB88-vdW and 0.29 (25%) in RPBE. In rev-vdW-DF2, all of them were too strong. RPBE's error is mostly that of NH₃ and two alkanes, which it binds too weakly or not at all. In rev-vdW-DF2, 7 differences between them of over 0.2 eV (0.61 on average) were 25% off, and 100% had the right sign. So rev-vdW-DF2 missed our pass mark (0.2 eV and 25%, with differences under 50% off and 85% right in sign). Trends between faces are barely tested. No measured case had a halogen, a precursor or a large ligand, or was on Mo or a compound. In all 26 whole reactions that were checked against tabulated enthalpies (of metal halides, carbonyls and RuO₄), all four methods put the way from the gaseous precursor to the film too far uphill, by a mean 1.6 to 1.9 eV a molecule (47% to 57% of the mean size). Their spread doesn't show this error, and how it's shared among the steps is unknown."], "members": [{"member": "Rh(111)", "note": "AlH2* is 0.18 eV higher in rev-vdW-DF2 in the lowest pose found with no bond past the usual limit. AlH2Cl* is 0.78 eV higher in rev-vdW-DF2 in the lowest pose found with no bond past the usual limit.", "r²SCAN+rVV10": -0.63, "optB88-vdW": -0.66, "RPBE": -1.22}, {"member": "RhAl(110)", "rev-vdW-DF2": -1.43, "r²SCAN+rVV10": -1.55, "optB88-vdW": -1.39, "RPBE": -1.66}]}, {"quantity": "the barrier, as the rise from the reactants to the highest of them, the top and the products, in eV", "methods_and_checks": ["Plane-wave PAW DFT. rev-vdW-DF2 made the structures and vibrations, from starts that learned potentials proposed, and r²SCAN+rVV10, optB88-vdW and RPBE are single points on those structures. optB88-vdW is close kin to rev-vdW-DF2, so their agreement shows little, and RPBE has no dispersion, so it binds large fragments too weakly. A star marks what is adsorbed. Each fragment is alone in its cell on a clean face, where a film that grows is crowded and rough. Energies are electronic, with no zero-point energy unless they say so. Against 15 barriers of small molecules on Ru, Rh, Ir and NiAl, derived from measurements (three are those of functionals that match molecular beams, one of them RPBE), the mean absolute error was 0.41 eV (46% of the mean size) in rev-vdW-DF2, 0.50 (55%) in r²SCAN+rVV10, 0.35 (39%) in optB88-vdW and 0.16 (18%) in RPBE. On average rev-vdW-DF2 put the 7 from the gas 0.56 eV (77%) too low, the 5 splittings on the surface 0.29 eV (31%) too low and the 3 recombinations 0.28 eV (22%) too high. In rev-vdW-DF2, 29 differences between them of over 0.2 eV (0.87 on average) were 58% off, and 86% had the right sign. So rev-vdW-DF2 missed our pass mark (0.2 eV and 25%, with differences under 50% off and 85% right in sign). RPBE met it. Trends between faces are barely tested. No measured case had a halogen, a precursor or a large ligand, or was on Mo or a silicide. In all 26 whole reactions that were checked against tabulated enthalpies (of metal halides, carbonyls and RuO₄), all four methods put the way from the gaseous precursor to the film too far uphill, by a mean 1.6 to 1.9 eV a molecule (47% to 57% of the mean size). Their spread doesn't show this error, and how it's shared among the steps is unknown."], "members": [{"member": "Rh(111)", "note": "AlH2* is 0.18 eV higher in rev-vdW-DF2 in the lowest pose found with no bond past the usual limit. AlH2Cl* is 0.78 eV higher in rev-vdW-DF2 in the lowest pose found with no bond past the usual limit.", "rev-vdW-DF2": 0.19, "r²SCAN+rVV10": 0.35, "optB88-vdW": 0.2, "RPBE": 0.15}, {"member": "RhAl(110)", "note": "In DFT a rough band between a minimum of the reactants and one of the products showed no saddle above both, so the top is the highest minimum on it. ", "r²SCAN+rVV10": 0.77, "optB88-vdW": 0.59, "RPBE": 0.76}]}]}